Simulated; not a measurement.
{"formula": "Ba7ZnBi2O2", "space_group": "I4/mmm", "property": "band gap", "method": {"name": "HSE06, without phonons or spin–orbit coupling", "program": "dft", "known_error": "In our tests HSE06 left no gap in two magnets that are measured to have one of about 1 eV or more."}, "notes": ["The calculation keeps the crystal's symmetry, so it could miss a gap that needs orbitals or charges to order, or atoms to pair.", "The remaining notes are on the crystal's structure and ground state.", "r²SCAN+rVV10 can give a metal moments that are too large, or that the real one lacks, and can choose the wrong order."], "caution": "The crystal's structure or ground state is in some doubt; see the notes after the results.", "values": {"band_gap_eV": 0.0, "sizes_of_the_largest_moments_within_atomic_spheres_μB": {"Zn": 0.51}}, "structure": {"cell": {"a": 5.374, "c": 28.839}, "sites": [["Ba", "2a", 0, 0, 0], ["Ba", "4e", 0, 0, 0.1983], ["Ba", "8g", 0, 0.5, 0.0939], ["Zn", "2b", 0, 0, 0.5], ["Bi", "4e", 0, 0, 0.3215], ["O", "4e", 0, 0, 0.096]], "relaxed_in": "r²SCAN+rVV10", "starting_structure": "a calculated one from the Alexandria database"}, "ground_state": {"method": "r²SCAN+rVV10", "program": "dft", "energy_above_hull_meV_per_atom": 37, "band_gap_eV": 0.0, "band_gap_with_spin_orbit_eV": 0.0, "magnetic_order": "ferromagnetic", "kind_of_order_is_decided_in_this_method": false}, "notes_on_the_results": {"notes": ["The valence and conduction bands overlap, by at least 0.31 eV.", "Neither spin has a gap at the Fermi level in HSE06.", "The remaining notes are on the crystal's structure and ground state.", "The magnetic order is undecided, since the lowest states are too close to rank with confidence.", "The ground state's bands, in r²SCAN+rVV10, touch or overlap only slightly, and that functional can close a real gap."]}, "run_times": {"this_property": ["HSE06 single point with band energies (12 atoms, 49 k-points, bands at 9 k-points, spin-polarised): 78 s on 16 vCPUs (AMD EPYC)."]}}